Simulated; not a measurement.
{"formula": "SrMgCuSn2", "space_group": "I-4m2", "property": "orbital make-up of the electronic states", "method": {"name": "r²SCAN, with Löwdin's projections of the states", "program": "our DFT code", "known_error": "In our tests on 61 crystals, our DFT code and VASP agreed within 0.05 eV on a centre and 1 point on a share nine times in ten, but another choice of orbitals often changes a share by 10 to 60% of itself, and typically moves a centre by 0.1 eV, or by 0.3 for an early metal's d and 0.7 for a metal's p."}, "notes": ["Our DFT code projects the states on free atoms' orbitals, made orthogonal by Löwdin's method, and our own script averages over energy, so counts and shares are approximate.", "A shell's centre is the mean energy of the middle 80% of its filled states, over all its element's atoms, and its marks are the means around their 10% and 90% points. Its count includes its share of the bonds, so a formally empty shell has one too.", "Energies are from the Fermi level, and states are counted down to −12 eV, or −17 for Sn 5s and Sn 5p. A shell may have gaps between its marks, so its centre is a mean and needn't be a level. Weight in a distant band can pull a mark far out, and the centre too.", "Densities of states are of both spins, and are converged to about 5%, except beside narrow peaks and in dips. Those at the Fermi level are averaged over about 0.1 eV, so beside a steep edge they take in its tail.", "The rest of the states lies in shells that aren't named, such as most elements' outer s, or in no orbital, as between the atoms. Most metals' empty p shells aren't projected on, so their neighbours' counts and shares take in part of that weight.", "The empty d shell of Sr is projected on for the shares, and not for the counts.", "The d shell of Sr is wide enough to take in part of the neighbours' states, so its weight at the Fermi level can be too high.", "These states are calculated without spin–orbit coupling, which would split Sn 5p."], "values": {"filled_shells": {"Cu 3d": {"electrons_per_atom": 9.8, "centre_eV": -2.83, "lower_mark_eV": -3.3, "upper_mark_eV": -2.1}, "Sn 5s": {"electrons_per_atom": 1.6, "centre_eV": -7.63, "lower_mark_eV": -9.1, "upper_mark_eV": -3.5}, "Sn 5p": {"electrons_per_atom": 3.8, "centre_eV": -2.39, "lower_mark_eV": -4.9, "upper_mark_eV": -0.7}}, "states_at_the_fermi_level_per_eV_per_atom": 0.22, "mean_states_per_eV_per_atom_in_ranges_from_the_fermi_level": {"−1.5 to 0 eV": 0.46, "−0.3 to 0 eV": 0.24, "0 to 0.3 eV": 0.22, "0 to 1.5 eV": 0.31}, "shares_at_the_fermi_level_percent": {"Sn 5p": 63, "Sr 4d": 17, "Cu 3d": 8, "Sn 5s": 4, "the rest": 9}, "states_at_the_fermi_level_per_eV_per_atom_of_its_element": {"Sr 4d": 0.18, "Cu 3d": 0.087, "Sn 5s": 0.021, "Sn 5p": 0.35}}, "structure": {"cell": {"a": 4.559, "c": 12.02}, "sites": [["Sr", "2a", 0, 0, 0], ["Mg", "2c", 0, 0.5, 0.25], ["Cu", "2d", 0, 0.5, 0.75], ["Sn", "4e", 0, 0, 0.3812]], "relaxed_in": "r²SCAN", "starting_structure": "a calculated one from the Alexandria database"}, "ground_state": {"method": "r²SCAN", "program": "our DFT code", "energy_above_hull_meV_per_atom": 47, "magnetic_order": "none"}, "notes_on_the_results": {"notes": ["Within 1.5 eV of the Fermi level the density of states, per eV and atom and averaged over about 0.1 eV, is highest (0.77) at −1.45 eV. Within 1.5 eV of the Fermi level it is lowest (0.20) at +0.65 eV."]}, "run_times": {"this_property": ["Our DFT code, r²SCAN single point with density of states, 2 runs (5 atoms, 8×8×8 k-mesh, 16×16×16 k-mesh for the density of states): 19 to 24 s each on 16 vCPUs (AMD EPYC).", "Of these, the runs added for the analysis of the shells (methods run: r²SCAN) used 5.1 vCPU-minutes.", "Of these, the runs added for the analysis of the Fermi level (methods run: r²SCAN) used 6.4 vCPU-minutes.", "A calculation may also rest on runs that weren't added for it."]}}